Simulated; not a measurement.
{"formula": "CaMg2Cu", "space_group": "Cmcm", "property": "electric field gradients and quadrupole couplings", "method": {"name": "r²SCAN", "program": "dft", "known_error": "In our tests on 74 crystals, 83 quadrupole couplings of various elements lay typically 10% from the measured ones, and within 25% four times in five, though small ones can be far off."}, "notes": ["The gradients are for atoms at rest. Vzz is the tensor's principal value of largest size. A coupling is the size of eQVzz/h, for the isotope's tabulated quadrupole moment Q (Stone, IAEA, INDC(NDS)-0833, 2021)."], "caution": "Some of these results are doubtful; see the notes after them.", "values": {"sites": {"Ca": {"Vzz_1e21_V_per_m2": 1.64, "asymmetry": 0.37, "isotope": "43Ca", "quadrupole_coupling_size_MHz": 1.62, "highest_NQR_line_MHz": 0.342}, "Mg": {"Vzz_1e21_V_per_m2": -0.83, "asymmetry": 0.79, "isotope": "25Mg", "quadrupole_coupling_size_MHz": 3.97, "highest_NQR_line_MHz": 1.09}, "Cu": {"Vzz_1e21_V_per_m2": 2.4, "asymmetry": 0.64, "Vzz_axis": "along b (towards a neighbouring Ca)", "isotope": "63Cu", "quadrupole_coupling_size_MHz": 12.8, "highest_NQR_line_MHz": 6.82}}}, "structure": {"cell": {"a": 4.276, "b": 10.513, "c": 8.136}, "sites": [["Ca", "4c", 0, 0.0553, 0.25], ["Mg", "8f", 0, 0.3438, 0.0579], ["Cu", "4c", 0, 0.7683, 0.25]], "relaxed_in": "r²SCAN", "starting_structure": "a calculated one from the Open Quantum Materials Database"}, "ground_state": {"method": "r²SCAN", "program": "dft", "energy_above_hull_meV_per_atom": 11, "magnetic_order": "none"}, "notes_on_the_results": {"notes": ["By Löwdin's projections, Cu's d orbitals hold 9.84 electrons, and dxy + dx²−y² − (dxz + dyz)/2 − dz² is 0.00, with z along the axis of Vzz. These counts move charge from anions to cations, so they compare only between sites with like neighbours, and to about 0.03 electron. A positive imbalance makes Vzz more positive, but uneven p orbitals, which aren't counted, often outweigh it.", "At Ca and Mg, a coarser mesh of k-points may change the gradient by up to a quarter, or by 0.04 × 10²¹ V/m² where it is small."]}, "run_times": {"this_property": ["r²SCAN single point with electric field gradients, 2 runs (8 atoms): 12 s (1,024 k-points) and 18 s (2,240 k-points) on 16 vCPUs (AMD EPYC).", "r²SCAN single point (8 atoms, 480 k-points): 22 s on 4 vCPUs (AMD EPYC).", "Together these used 9.5 vCPU-minutes."]}}